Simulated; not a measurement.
{"formula": "CuInF6", "space_group": "C2/m", "property": "band gap and magnetic moments under pressure", "method": {"name": "r²SCAN+rVV10, from cells of slightly less and more volume with the shape and atoms relaxed, at 0 K", "program": "dft", "known_error": "In our tests of r²SCAN on nine mostly stiff crystals without moments, the gap's dE/d ln V was on average 1.0 eV from the measured one and its dE/dP 7 meV per GPa, though a soft crystal's error per GPa can be many times that, and those tests say nothing of a magnet's slopes."}, "notes": ["Its molecules, chains or layers are only weakly bound to one another, so the modulus, and any slope per GPa, is rough.", "The remaining notes are on the crystal's structure and ground state.", "Without a U, the gap in r²SCAN+rVV10 of a compound with moments on an open d shell can be several times too narrow.", "r²SCAN+rVV10 can choose the wrong magnetic order, or give one to a crystal that really has none."], "caution": "Some of these results are doubtful; see the notes after them.", "structure": {"cell": {"a": 5.035, "b": 8.075, "c": 4.945, "beta": 103.21}, "sites": [["Cu", "2a", 0, 0, 0], ["In", "2d", 0, 0.5, 0.5], ["F", "4i", 0.2596, 0, 0.7849], ["F", "8j", 0.2139, 0.1557, 0.2448]], "relaxed_in": "r²SCAN+rVV10", "starting_structure": "a calculated one from the Alexandria database"}, "values": {"gap_slope_with_pressure_meV_per_GPa": -2.7, "gap_slope_with_log_volume_eV": 0.11, "least_direct_gap_slope_with_log_volume_eV": 0.01, "log_moment_slope_with_log_volume": 0.03, "hydrostatic_bulk_modulus_GPa": 39.7}, "ground_state": {"method": "r²SCAN+rVV10", "program": "dft", "energy_above_hull_meV_per_atom": 68, "band_gap_eV": 2.06, "magnetic_order": "antiferromagnetic"}, "notes_on_the_results": {"notes": ["With 2% less and more volume (steps of 0.02 in ln V), and the shape and atoms relaxed, in the same magnetic order, the pressure changes by +0.88 and −0.71 GPa, which is a bulk modulus of 39.7 GPa. Each 1% of volume changes a by 0.07%, b by 0.78% and c by 0.17%, and the angles too.", "The r²SCAN+rVV10 gap changes by −5 meV when squeezed and by −1 meV when stretched, so dE/d ln V is 0.11 eV and dE/dP is −2.7 meV per GPa. The two sides differ, so that slope is rough.", "The least direct gap changes by −2 meV when squeezed and by −1 meV when stretched, so its dE/d ln V is 0.01 eV and its dE/dP is −0.2 meV per GPa. The two sides differ, so that slope is rough.", "The integral of the spin density's size, which is 0.26 μB per atom, changes by −0.06% when squeezed and by +0.05% when stretched, so d ln m/d ln V is 0.03.", "A slope of under 1 eV in the volume is within the method's error, so even its sign is unsure.", "The remaining notes are on the crystal's structure and ground state.", "Another structure of this formula, one from Alexandria in space group R-3, lies 56 meV per atom below the crystal."]}, "run_times": {"this_property": ["r²SCAN+rVV10 relaxation in a fixed cell, 9 runs (16 atoms, 189 k-points, spin-polarised): from 21 s (1 step) to 54 s (4 steps) on 16 vCPUs (Intel Xeon), summing to 4.7 min.", "r²SCAN+rVV10 single point with band energies, 3 runs (16 atoms, 189 k-points, spin-polarised): from 22 s (bands at 59 k-points) to 28 s (bands at 58 k-points) on 16 vCPUs (Intel Xeon), summing to 73 s.", "Together these used 94 vCPU-minutes."]}}